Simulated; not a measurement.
{"defect": "a dangling bond on C, backed by three C (a C on a Si site of the top layer)", "passivant": "S", "place": "1.1 Å into the 4H-SiC from interface 1, the Si face, (0001), of 4H-SiC under SiO₂", "stack": "SiO₂ on the polar faces of 4H-SiC (model 4)", "series": ["one dangling bond's passivants (at H183, a dangling bond on C, backed by three C (a C on a Si site of the top layer)) in a stack of SiO₂ on the polar faces of 4H-SiC (model 4), by the passivant"], "model": "The clean cell has 280 atoms and is 11.1 × 11.1 Å in the plane. It repeats 15 Å of 4H-SiC and 11 Å of amorphous SiO₂, with no vacuum. In the plane the 4H-SiC has r²SCAN's lattice constant (a = 3.078 Å). The film is one small, fully bonded network of about 2.3 g/cm³, which stands in for the glass. Interface 1 has 11 Si–O bonds to the film, with one C adatom on a hollow between three Si (the H3 site) and one C atom on a Si site of the top plane. Interface 2 has six C–Si and three C–O bonds to the film. The cell is one of 48 networks that were annealed by switching bonds under a model of springs, with eight H atoms on chosen sorts of site. The learned potential PET-MAD relaxed the lowest, and r²SCAN chose among eight for a low energy, a clean gap, a small field in the channel and a usual density. The cell was aged until 47 anneals and pushes with PET-MAD proposed nothing that r²SCAN put 0.01 eV lower. r²SCAN then relaxed its atoms and its period. A real interface has many local structures, and this is only one.", "method": "Plane-wave PAW DFT in our DFT code, with waves that fade out about a cutoff of 510 eV and end at 561, the one k-point (¼, ¼, ¼) and 0.01 eV of Gaussian smearing. The meta-GGA r²SCAN and the screened hybrid HSE06 each relaxed all the atoms, at a fixed lattice. The learned potential PET-MAD, which knows no charge, relaxed 11 starts of the bare defect and 40 with the passivant, and proposed their forms. Rough neutral single points, and then the relaxed states' orbitals, suggested which charges could be stable with the Fermi level between about -1.6 and 4.7 eV on HSE06's scale below. No charge past ±4 was tried, nor past ±2 in a cell that differs from the clean one only by an O atom or an added H. r²SCAN relaxed the likeliest forms, and any that were built by rule, with the charge +1, 0 or −1 when bare and +3, +2, +1, 0 or −1 with the passivant. In each charge that the passivated one held, it also relaxed any new form among the lowest two that another learned potential found from those forms and 32 or more distortions. For the passivated defect that search had two rounds, whose starts and forms are counted together, repeats included. The second had more and other distortions, and handed up to twice as many forms to r²SCAN. HSE06 relaxed the lowest of them, and further starts. Each charge's lowest state was then solved again with a free spin and a search for lower electronic states. A charge counts only if it stays at the defect, and its periodic images are removed by this study's own solution of Komsa and Pasquarello's model for layered dielectrics. The single points are only of the charges that HSE06 holds. So small a cell can't show a shallow level. A layer's band edges are calculated apart, in the same functional on a k-mesh, and lined up by the potential at its inner atoms. They are the bulk material's, and lack a thin layer's confinement, though a monolayer's are those of the lone sheet. A crystal's have r²SCAN's shift from spin–orbit coupling, which nothing else has, and a glass's lie in the tails of its bands. No energy has vibrations or temperature.", "known_errors": "Against 10 measured activation energies of H₂'s reaction with dangling bonds and of the H's loss, with zero-point terms, HSE06 was 0.35 eV off on average (16% of their size). That missed our marks, but beat predicting no change between like cases. The others' mean misses were: HISS 0.36 eV (17%), r²SCAN 0.39 eV (18%). At the Si and Ge of a channel, its barriers counted from H₂ in the gas were on average 0.33 eV too low (21%), and its energies to free an H atom 0.48 eV too high (18%). Some of the measured barriers count from H₂ dissolved in the oxide, which could move that first error by 0.1 eV (6%) either way. Those are all in Si, SiGe, SiC or SiO₂, and no other material's, passivant's or step's energy was checked. r²SCAN's anharmonic X–H stretches were on average 2.6% from 12 measured ones, some of them on free surfaces. That failed our check, as it did no better between like cases than predicting no change. Against 10 measured levels of dangling bonds at Si and SiC under SiO₂, HSE06 was 0.58 eV off on average (28% of the gap). That failed our check, as it did no better between like cases than predicting no change. On Si its +1/0 levels were on average 0.31 eV too low (28%), and its 0/−1 levels 0.13 eV too high (12%). On SiC those of a C adatom over a second-layer C, which may not be the measured centre, were 2.01 eV too high (62%). On the hollow site, which was tried afterwards, its +1/0 level was 0.43 eV too low (13%), and its 0/−1 level 0.92 eV too high (28%). Against 46 measured levels of main-group defects in bulk crystals, placed in the middle of such stacks' channels, HSE06 gave a value for 43, and was 0.13 eV off on average (7% of the gap). That missed our marks, but beat predicting no change between like cases. Against 24 measured levels of transition metals placed likewise, HSE06 was 0.18 eV off on average (13% of the gap). That passed our check. Against 9 measured levels in insulators, which are less surely assigned, HSE06 gave a value for 7, and was 0.54 eV off on average (8% of the insulator's calculated gap), mostly too low. That missed our marks, but beat predicting no change between like cases. Against 36 measured valence offsets at insulators, HSE06 was 0.73 eV off on average (36% of their size), mostly too low. That missed our marks, but beat predicting no change between like cases. HSE06's isotropic hyperfine couplings were a median of 22% from 9 measured ones. That missed our marks, but beat predicting no change between like cases. This stack's HSE06 barrier for holes from 4H-SiC into amorphous SiO₂, at its (0001) face, is 0.30 eV (11%) under the median of 4 laboratories' measurements, which span 1.1 eV. This stack's HSE06 barrier for electrons from the valence edge of 4H-SiC into amorphous SiO₂, at its (0001) face, is 1.05 eV (18%) under one laboratory's measurement. A 4×4 k-mesh moved r²SCAN's formation energies of seven defects by up to 0.03 eV (about 1%) in a stack on Si that is 12 Å wide, and a Si vacancy's by 0.18 eV (about 5%) in one of 11 Å. The search for forms had one round unless the method says two, and it can miss a lower one, above all in a glass. After one round, a harder search put some charge over 0.1 eV lower in r²SCAN in 18 of 70 random defects, by 0.55 eV on average (19% of those formation energies) and up to 1.3. After two, a third round did so in 8 of 50 others, by 0.47 eV on average (23% of those formation energies) and up to 1.0. A state with fewer than two unpaired electrons had our DFT code's light search for lower electronic states, and its standard one lowered none of 180 such states. In 139 defects, VASP's r²SCAN levels on the same structures differed by 0.02 eV on average (0.8% of the first layer's HSE06 gap). In 73 cases drawn at random, a wider search from another seed found a passivated form over 0.1 eV lower in r²SCAN for 21, by up to 3.44 eV (74% of its binding energy). In 69 cases, VASP's r²SCAN binding energy on the same structures differed by 0.03 eV on average (0.5%).", "notes": ["The stack was built round an H atom at this site, so a larger passivant may have less room than one that was there as the insulator grew.", "In each charge the search preferred forms in which the passivant stays as a cap on that atom. One with other bonds can be lower.", "Bare: At a level outside the gap of 4H-SiC, one of the two charges would in time give its carrier to those bands. It stays at the defect here, since this thin cell's gap is wider or its own atoms hold it.", "With the passivant: In r²SCAN charge +1 lies 1.13 eV lower, by its relaxation alone, once the defect has moved to a site nearby, which isn't counted here.", "With the passivant: In charge +1 it lies 0.1 Å into the 4H-SiC from interface 1, the Si face, (0001), of 4H-SiC under SiO₂.", "With the passivant: In charge 0 it lies 0.0 Å into the 4H-SiC from interface 1, the Si face, (0001), of 4H-SiC under SiO₂.", "With the passivant: In charge −1 it lies 0.0 Å into the amorphous SiO₂ from interface 1, the Si face, (0001), of 4H-SiC under SiO₂."], "conventions": "Edges, levels and orbitals count from each functional's own valence edge of 4H-SiC, where that layer comes nearest to the bare defect. A built-in field makes that edge vary with depth, which moves any energy that changes the charge. A binding energy is what it takes to remove the passivant, and a reaction energy is negative where passivation gives energy off. A solid element has its r²SCAN structure, a dense k-mesh, and no spin unless it's Cr, Mn, Fe, Co or Ni. An energy at an edge or at mid-gap has the Fermi level there in 4H-SiC, and each defect in its lowest held charge. Atoms keep their numbers in the clean stack, added ones follow those, and z runs across the layers. Each near atom is at its periodic image nearest the defect, so a bond may cross the cell's edge. An IAO charge is an atom's charge in our DFT code's intrinsic atomic orbitals.", "band_edges_eV": {"HSE06": {"4H-SiC": {"valence": 0.0, "conduction": 3.13}, "amorphous SiO₂": {"valence": -2.52, "conduction": 4.95}}, "HISS": {"4H-SiC": {"valence": 0.0, "conduction": 3.67}, "amorphous SiO₂": {"valence": -2.87, "conduction": 5.67}}, "TASK": {"4H-SiC": {"valence": 0.0, "conduction": 2.96}, "amorphous SiO₂": {"valence": -2.3, "conduction": 6.19}}, "r²SCAN": {"4H-SiC": {"valence": 0.0, "conduction": 2.6}, "amorphous SiO₂": {"valence": -2.1, "conduction": 4.26}}, "G₀W₀ from HSE06, in the bulk crystal, on HSE06's scale, with no like correction to the defect's levels": {"known_error": "G₀W₀'s edges aren't shown to be better than the hybrids'. It has no vertex terms or vibrations, its gap of Si is 1.41 eV, or 26% over the 1.12 measured at room temperature, and a start from r²SCAN made seven crystals' gaps 6 to 15% narrower.", "4H-SiC": {"valence": -0.68, "conduction": 3.01}}}, "binding_energy_eV": {"against a free S atom": {"with both in charge +1": {"HSE06": 0.57, "HISS": 0.57, "r²SCAN": 1.02}, "with both in charge 0": {"HSE06": 1.97, "HISS": 1.97, "r²SCAN": 2.17}, "with both in charge −1": {"HSE06": 3.14, "HISS": 3.3, "r²SCAN": 3.31}, "at the valence edge": {"HSE06": 0.57, "HISS": 0.57, "r²SCAN": 1.12}, "at mid-gap": {"HSE06": 1.97, "HISS": 1.97, "r²SCAN": 2.17}, "at the conduction edge": {"HSE06": 2.92, "HISS": 3.02, "r²SCAN": 3.04}}}, "reaction_energy_at_mid-gap_eV": {"exchanging atoms with orthorhombic S₈": {"HSE06": 0.87, "HISS": 0.73, "r²SCAN": 0.78}, "from H₂S, giving off H₂": {"HSE06": 1.29, "HISS": 1.22, "r²SCAN": 1.06}}, "effect on the gap of 4H-SiC": {"bare, it has a deep level in the gap; with the passivant, it has a deep level in the gap": ["HSE06", "HISS", "TASK", "r²SCAN"]}, "lowest_held_charges_as_the_Fermi_level_rises_through_that_gap": {"bare": {"HSE06": ["+1", "0"], "HISS": ["+1", "0"], "TASK": ["+1", "0"], "r²SCAN": ["+1", "0"]}, "passivated": {"HSE06": ["+1", "0", "−1"], "HISS": ["+1", "0", "−1"], "TASK": ["0", "−1"], "r²SCAN": ["0", "−1"]}}, "charge_transition_levels_eV": {"bare": {"+1/0": {"HSE06": 1.48, "HISS": 1.66, "TASK": 1.17, "r²SCAN": 1.05}, "0/−1": {"HSE06": 3.35, "HISS": 3.95, "TASK": 3.08, "r²SCAN": 2.87}}, "passivated": {"+1/0": {"HSE06": 0.07, "HISS": 0.27, "TASK": -0.22, "r²SCAN": -0.1}, "0/−1": {"HSE06": 2.19, "HISS": 2.62, "TASK": 1.69, "r²SCAN": 1.73}}}, "agreement_of_the_functionals": {"spread_of_the_binding_energy_at_mid-gap": "0.20 eV, or 10% of HSE06's binding energy", "all_give_the_reaction_with_the_elements_one_sign": true}, "bare_at_mid-gap_in_HSE06": [{"charge": "0", "net_spin_moment_mu_B": 1, "atoms": [{"atom": "C169", "bonds_angstrom": {"C153": 1.575, "C152": 1.575, "C155": 1.578}, "bond_angles_degrees": [117.2, 117.7, 117.8], "iao_charge": 0.01, "iao_charge_in_the_clean_stack": -0.1}], "largest_move_of_a_host_atom_angstrom": {"within 5 Å": 0.17, "beyond": 0.01}, "hirshfeld_spins": {"C169": 0.57}, "hyperfine_couplings_MHz": [{"atom": "C169", "isotope": "C-13", "isotropic": 177.4, "principal_values": [105.4, 105.4, 321.3]}, {"atom": "Si137", "isotope": "Si-29", "isotropic": -73.7, "principal_values": [-85.5, -68.0, -67.5]}, {"atom": "Si140", "isotope": "Si-29", "isotropic": -73.6, "principal_values": [-85.3, -68.1, -67.5]}, {"atom": "C153", "isotope": "C-13", "isotropic": -19.7, "principal_values": [-21.7, -20.1, -17.3]}], "localised_orbitals": [{"eV": 1.12, "spin": "up", "filling": 1.0, "share_on_the_near_atoms": 0.83, "largest_shares": {"C169": 0.44}}], "included_correction_for_periodic_images_eV": 0.0}], "passivated_in_HSE06": [{"charge": "+1", "net_spin_moment_mu_B": 2, "atoms": [{"atom": "S281", "bonds_angstrom": {"C169": 1.761}, "iao_charge": 0.61}, {"atom": "C169", "bonds_angstrom": {"C153": 1.629, "C155": 1.646, "C152": 1.661, "S281": 1.761}, "bond_angles_degrees": [98.1, 104.7, 107.9, 114.0, 114.4, 115.5], "iao_charge": -0.02, "iao_charge_in_the_clean_stack": -0.1}], "new_bonds_angstrom": {"C169–S281": 1.76}, "largest_move_of_a_host_atom_angstrom": {"within 5 Å": 0.08, "beyond": 0.04}, "hirshfeld_spins": {"S281": 1.37}, "hyperfine_couplings_MHz": [{"atom": "S281", "isotope": "S-33", "isotropic": 13.8, "principal_values": [-69.7, 53.8, 57.2]}, {"atom": "C152", "isotope": "C-13", "isotropic": 20.1, "principal_values": [13.9, 14.2, 32.1]}, {"atom": "C155", "isotope": "C-13", "isotropic": 14.0, "principal_values": [9.9, 10.1, 22.0]}, {"atom": "O225", "isotope": "O-17", "isotropic": -6.7, "principal_values": [-14.8, -2.8, -2.7]}], "localised_orbitals": [{"eV": 0.16, "spin": "down", "filling": 0.0, "share_on_the_near_atoms": 0.91, "largest_shares": {"S281": 0.66}}, {"eV": 0.37, "spin": "down", "filling": 0.0, "share_on_the_near_atoms": 0.9, "largest_shares": {"S281": 0.65}}], "included_correction_for_periodic_images_eV": 0.1}, {"charge": "0", "net_spin_moment_mu_B": 1, "atoms": [{"atom": "S281", "bonds_angstrom": {"C169": 1.781}, "iao_charge": 0.1}, {"atom": "C169", "bonds_angstrom": {"C153": 1.641, "C155": 1.643, "C152": 1.662, "S281": 1.781}, "bond_angles_degrees": [97.1, 105.6, 112.2, 112.7, 113.7, 114.1], "iao_charge": -0.01, "iao_charge_in_the_clean_stack": -0.1}], "new_bonds_angstrom": {"C169–S281": 1.78}, "largest_move_of_a_host_atom_angstrom": {"within 5 Å": 0.21, "beyond": 0.11}, "hirshfeld_spins": {"S281": 0.76}, "hyperfine_couplings_MHz": [{"atom": "S281", "isotope": "S-33", "isotropic": 18.2, "principal_values": [-68.1, -66.4, 189.0]}, {"atom": "C152", "isotope": "C-13", "isotropic": 52.4, "principal_values": [46.2, 46.3, 64.7]}, {"atom": "Si137", "isotope": "Si-29", "isotropic": -28.0, "principal_values": [-36.3, -23.9, -23.7]}, {"atom": "C155", "isotope": "C-13", "isotropic": 13.9, "principal_values": [11.8, 12.0, 18.1]}], "localised_orbitals": [{"eV": -0.17, "spin": "up", "filling": 1.0, "share_on_the_near_atoms": 0.76, "largest_shares": {"S281": 0.55}}, {"eV": 0.1, "spin": "down", "filling": 1.0, "share_on_the_near_atoms": 0.87, "largest_shares": {"S281": 0.66}}, {"eV": 2.25, "spin": "down", "filling": 0.0, "share_on_the_near_atoms": 0.92, "largest_shares": {"S281": 0.7}}], "included_correction_for_periodic_images_eV": 0.0, "near_atoms_angstrom": {"S281": [0.02, -0.13, 0.88], "C169": [-0.02, 0.13, -0.88], "C152": [-0.42, -1.43, -1.3], "C155": [1.5, 0.57, -1.3], "C153": [-1.17, 1.21, -1.32], "Si177": [0.81, -2.81, -0.67], "Si172": [2.92, -0.58, -0.61], "Si166": [-2.16, -2.03, -0.79], "Si167": [-2.97, 0.84, -0.69], "Si173": [2.01, 2.34, -0.77], "O264": [-2.37, -2.02, 0.85], "Si170": [-0.87, 3.01, -0.77], "O246": [0.84, -3.05, 0.95], "O280": [1.85, 0.52, 3.02], "Si137": [-0.45, -1.57, -3.23], "Si140": [1.66, 0.62, -3.21], "Si138": [-1.29, 1.34, -3.23], "O249": [-0.57, 1.71, 3.31], "C124": [-0.02, 0.13, -3.88]}}, {"charge": "−1", "net_spin_moment_mu_B": 0, "atoms": [{"atom": "S281", "bonds_angstrom": {"C169": 1.777}, "iao_charge": -0.48}, {"atom": "C169", "bonds_angstrom": {"C152": 1.642, "C155": 1.656, "C153": 1.672, "S281": 1.777}, "bond_angles_degrees": [102.5, 104.5, 111.0, 111.4, 112.8, 114.2], "iao_charge": 0.01, "iao_charge_in_the_clean_stack": -0.1}], "new_bonds_angstrom": {"C169–S281": 1.78}, "largest_move_of_a_host_atom_angstrom": {"within 5 Å": 0.34, "beyond": 0.13}, "localised_orbitals": [{"eV": 1.84, "spin": "both", "filling": 1.0, "share_on_the_near_atoms": 0.91, "largest_shares": {"S281": 0.68}}, {"eV": 2.19, "spin": "both", "filling": 1.0, "share_on_the_near_atoms": 0.9, "largest_shares": {"S281": 0.72}}], "included_correction_for_periodic_images_eV": 0.16}], "charges_tried_and_not_held_with_the_passivant": {"HSE06": {"+2": "a hole lay in the stack's own filled states, wholly or in part"}, "r²SCAN": {"+3": "a hole lay in the stack's own filled states, wholly or in part", "+2": "a hole lay in the stack's own filled states, wholly or in part"}}, "run_times": ["r²SCAN relaxation in our DFT code, 4 runs (279 to 280 atoms): 35 to 208 s each on 16 vCPUs (AMD EPYC, Intel Xeon).", "search of the defect's forms with the learned potential PET-MAD, 3 runs (279 to 280 atoms): 244 to 438 s each on 16 vCPUs (AMD EPYC, Intel Xeon).", "r²SCAN single point with a search for lower states in our DFT code, 4 runs (279 to 280 atoms): 97 to 285 s each on 16 vCPUs (AMD EPYC, Intel Xeon).", "r²SCAN rough single points on the proposed forms in our DFT code, 2 runs (279 to 280 atoms): 54 to 110 s each on 16 vCPUs (Intel Xeon, Intel Xeon 6975P-C).", "HSE06 relaxation in our DFT code (280 atoms): 266 s on 16 vCPUs (AMD EPYC).", "HSE06 single point with a search for lower states in our DFT code, 4 runs (279 to 280 atoms): 32 to 41 s each on one H200.", "HSE06 relaxation in our DFT code, 3 runs (279 atoms): 14 to 23 s each on one H200.", "HISS single point with a search for lower states in our DFT code, 4 runs (279 to 280 atoms): 43 to 75 s each on one H200.", "TASK single point with a search for lower states in our DFT code, 4 runs (279 to 280 atoms): 117 to 280 s each on 16 vCPUs (AMD EPYC, Intel Xeon).", "r²SCAN relaxation in our DFT code, 14 runs (280 atoms): 12 to 20 s each on one H100.", "relaxations with a learned potential, and not DFT, 6 runs (280 atoms): 4 to 23 s each on one shared H100.", "r²SCAN single point with a search for lower states in our DFT code, 3 runs (280 atoms): 12 to 34 s each on one H100.", "HSE06 relaxation in our DFT code, 4 runs (280 atoms): 15 to 43 s each on one H100.", "HSE06 single point with a search for lower states in our DFT code, 3 runs (280 atoms): 34 to 92 s each on one H100.", "HISS single point with a search for lower states in our DFT code, 3 runs (280 atoms): 61 to 121 s each on one H100.", "TASK single point with a search for lower states in our DFT code, 3 runs (280 atoms): 12 to 32 s each on one H100."]}